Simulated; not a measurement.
{"formula": "C11H10O3N2S", "space_group": "Cm", "property": "spin–orbit splittings at the band edges", "method": {"name": "r²SCAN with spin–orbit coupling", "program": "dft", "known_error": "In our tests on 11 semiconductors with no atom heavier than tellurium, r²SCAN's split-off energies were typically 5% under the measured ones (in Carrier and Wei, arXiv:cond-mat/0403409), while its gaps are usually too narrow, and its spin splittings have had only one test against measurement (Sakano et al., arXiv:1205.3005)."}, "notes": ["The bands, and so the gap, were made self-consistent with spin–orbit coupling, with no atom moved.", "Coordinates of k are in the reciprocal axes of the conventional cell.", "The remaining notes are on the crystal's structure and ground state.", "In a crystal of molecules, the gap in r²SCAN+rVV10 was typically 35 to 45% narrower than by G₀W₀ in our tests."], "structure": {"cell": {"a": 10.587, "b": 9.125, "c": 5.33, "beta": 94.75}, "sites": [["C", "2a", 0, 0, 0], ["C", "2a", 0.0285, 0, 0.7549], ["C", "2a", 0.2065, 0, 0.0647], ["C", "4b", 0.027, 0.4154, 0.3605], ["C", "4b", 0.0525, 0.3817, 0.6437], ["C", "4b", 0.1921, 0.4148, 0.722], ["C", "4b", 0.3952, 0.1278, 0.2581], ["H", "2a", 0.9058, 0, 0.0624], ["H", "2a", 0.9662, 0, 0.5841], ["H", "4b", 0.0158, 0.2772, 0.7036], ["H", "4b", 0.0961, 0.3628, 0.2488], ["H", "4b", 0.2194, 0.3701, 0.9083], ["H", "4b", 0.2545, 0.3672, 0.5908], ["O", "2a", 0.4867, 0, 0.7565], ["O", "4b", 0.3509, 0.2497, 0.2372], ["N", "2a", 0.1016, 0, 0.1761], ["N", "2a", 0.3275, 0, 0.1936], ["S", "2a", 0.1892, 0, 0.7399]], "relaxed_in": "r²SCAN+rVV10", "starting_structure": "a measured one from the Crystallography Open Database"}, "values": {"r²SCAN_gap_without_the_coupling_eV": 4.2, "r²SCAN_gap_with_the_coupling_eV": 4.2, "valence_top_at": "zone-boundary point k = (0, 0, 0.5)", "conduction_bottom_at": "zone-boundary point k = (1, 0, 0)", "valence_spin_splitting_meV": 0, "valence_spin_splitting_coefficient_α_eV_Å": "under 0.05", "conduction_spin_splitting_meV": 0, "conduction_spin_splitting_coefficient_α_eV_Å": "under 0.05"}, "ground_state": {"method": "r²SCAN+rVV10", "program": "dft", "energy_above_hull_meV_per_atom": 242, "magnetic_order": "none"}, "notes_on_the_results": {"notes": ["Without the coupling, neither edge is a threefold level that lies clear of the other bands, so no split-off energy is given.", "Spins at the valence edge: the band's two branches lie within 1 meV of each other. Near the zone-boundary point k = (0, 0, 0.5) they have no splitting that is linear in k, or one with a coefficient under 0.05 eV Å.", "Spins at the conduction edge: the band's two branches lie within 1 meV of each other. Near the zone-boundary point k = (1, 0, 0) they have no splitting that is linear in k, or one with a coefficient under 0.05 eV Å.", "The remaining notes are on the crystal's structure and ground state.", "Its volume ends 6% smaller than in the measured structure from which it began. The calculation leaves out thermal and zero-point expansion."]}, "run_times": {"this_property": ["r²SCAN single point (27 atoms, 48 k-points): 15 s on 4 vCPUs (AMD EPYC).", "r²SCAN single point (27 atoms, 147 k-points): 10 s on 16 vCPUs (AMD EPYC).", "r²SCAN single point with band energies, 2 runs (27 atoms, 48 k-points): 6 s (bands at 31 k-points) and 12 s (bands at 89 k-points) on 16 vCPUs (AMD EPYC).", "r²SCAN+SOC single point with band energies (27 atoms, 48 k-points, with a search for the band edges over many further k-points): 40 s on 16 vCPUs (AMD EPYC).", "Together these used 19 vCPU-minutes."]}}